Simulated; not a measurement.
{"formula": "GeO2", "space_group": "P4_2/mnm", "property": "point defect", "of": {"defect": "Ce on Ge's site"}, "method": {"name": "r²SCAN supercell at one k-point, searched from several starting structures in PBEsol, corrected for its size, and set against HSE06's band edges", "program": "VASP 6.6.1, with our DFT code for the band edges and the permittivity, and pydefect 0.10.1 for the correction", "known_error": "Levels of a 4f shell weren't checked against measurement, but in r²SCAN Eu's lay 1.1 and 2.9 eV nearer the valence band, in two crystals, than an empirical model of spectra puts them; formation energies were 0.5 eV off for Schottky and Frenkel pairs, nearly all in halides, and a like calculation of neutral oxygen vacancies was 0.8 eV off."}, "notes": ["Charges from +2 to −2 were calculated, in a supercell of 96 atoms whose images lie 10.5 Å apart. There, at one mean-value k-point, away from Γ, VASP relaxed 19 defect structures with PBEsol, and then, with r²SCAN, the best at each charge that the defect held. A relaxation stops, often at its first step in the second functional, once it is predicted to gain under 4 meV more in the first or 8 meV in the second, and that gain is counted. One that runs out of steps may have up to 50 meV left. The size correction (after Kumagai and Oba) uses a static permittivity of 10.4 to 14.1 by axis.", "An electron that might trap itself beside it wasn't sought. Only the nearest neighbours are listed, so longer bonds may be left out.", "The remaining notes are on the crystal's structure and ground state.", "The gap in r²SCAN is typically 20 to 30% too narrow, by our tests."], "caution": "Some of these results are doubtful; see the notes after them.", "values": {"stable_charges": null, "transition_levels": null, "formation_energy_with_fermi_level_at_valence_band_top_eV": null, "formation_energy_with_fermi_level_in_mid_gap_eV": null}, "structure": {"cell": {"a": 4.411, "c": 2.87}, "sites": [["Ge", "2a", 0, 0, 0], ["O", "4f", 0.306, 0.306, 0]], "relaxed_in": "r²SCAN", "starting_structure": "a measured one from the Crystallography Open Database"}, "ground_state": {"method": "r²SCAN", "program": "our DFT code", "energy_above_hull_meV_per_atom": 0, "magnetic_order": "none"}, "notes_on_the_results": {"notes": ["The band edges are HSE06's, by our DFT code, 3.7 eV apart. Aligned by the mean electrostatic potential, HSE06's valence-band top lies 0.93 eV below r²SCAN's, and its conduction-band bottom 0.32 eV above r²SCAN's, whose gap is 2.48 eV with the supercell's settings. Unless it is said below, a deep level stays put while those edges move, so its depth changes by that edge's shift.", "The defect's levels aren't settled, since at a charge of −1 a run didn't finish or didn't settle.", "The study goes on without counting those runs of the defect, so none of the numbers below is settled. As the Fermi level rises through the gap, the defect's charge goes from +1 to 0. (+1/0) lies 0.33 eV above the valence-band top and 3.41 eV below the conduction-band bottom: its hole traps itself on a pair of O that were 2.48 Å apart. That comes from the closed shell's own orbital, counted from the band edge, which avoids the self-interaction that spreads such a carrier. This level moves with that edge, so HSE06's shift is no part of its depth. This study doesn't try the perfect crystal, which may trap a hole as deeply by itself.", "At a charge of 0, it has 6 O at 2.10 to 2.23 Å, where Ge had 6 O at 1.88 to 1.91 Å, and lies 0.3 Å off the site. At a charge of +1 the defect has the trapped hole. It is shared by two O, which close from 2.48 to 2.22 Å and hold 53% and 23% of its orbital.", "Formation energy, not settled: 4.13 eV with the Fermi level in mid-gap (3.80 eV at the valence-band top and 4.13 eV at the conduction-band bottom), under the conditions of growth that favour the defect most, with chemical potentials, counted from the elements at 0 K, of −5.70 eV for Ce and 0.00 eV for Ge, in equilibrium with solid CeO₂ from the Materials Project.", "At a charge of +1 the defect can capture an electron from the conduction-band bottom, which frees 3.41 eV. Its luminescence isn't settled, since its levels aren't, so these numbers are only for information. The atoms then move, by 2.1 amu^½ Å in mass-weighted distance, and give 1.15 eV to phonons, so the emission peaks at 2.26 eV. Of that relaxation, 0.33 eV is the correction for the cell's size, mostly for the ions' polarisation beyond it. The motion and its forces are only those within the cell. By the forces that set off that motion, the phonons' mean energy is 68 meV, and so the Huang–Rhys factor is 17. That makes the band 0.66 eV wide at half its height in the cold, and 0.71 eV at 300 K. The two states' parabolas cross 1.1 eV up, which is the classical barrier to capture without light. Any error in HSE06's gap passes into these energies.", "At a charge of −1 at least one starting structure didn't settle, or rearranged the whole cell, and is left out. Where Ce has a partly filled d or f shell, its levels are less sure, since r²SCAN misplaces such a shell. Spin–orbit coupling is left out, though it is strong in the f shell of Ce."]}, "run_times": {"this_property": ["Our DFT code, r²SCAN single point (6 atoms, 160 k-points): 4 s on 4 vCPUs (AMD EPYC).", "Our DFT code, HSE06 single point (6 atoms, 200 k-points): 10 s on 16 vCPUs (AMD EPYC).", "Our DFT code, r²SCAN single point with band energies (6 atoms, 490 k-points, bands at 4 k-points): 6 s on 4 vCPUs (AMD EPYC).", "Our DFT code, r²SCAN DFPT Γ-point phonons, permittivity and Born charges with their ground state (6 atoms, 250 k-points, 250-point k-mesh for the density and further k-points of its own for the field's response): 24 s on 4 vCPUs (AMD EPYC).", "pydefect, finite-size charge corrections, 23 runs: 1 to 3 s each on 4 vCPUs, summing to 49 s.", "Its runs, timed or not, include those on the perfect crystal, and any on an element, but not those behind its hull of competing phases."]}}